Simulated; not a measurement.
{"formula": "NbPd14In", "space_group": "P4/mmm", "property": "electric field gradients and quadrupole couplings", "method": {"name": "r²SCAN", "program": "our DFT code", "known_error": "In our tests on 74 crystals, 83 quadrupole couplings of various elements lay typically 10% from the measured ones, and within 25% four times in five, though small ones can be far off."}, "notes": ["The gradients are for atoms at rest. Vzz is the tensor's principal value of largest size. A coupling is the size of eQVzz/h, for the isotope's tabulated quadrupole moment Q (Stone, IAEA, INDC(NDS)-0833, 2021). A site's number counts its element's sites in the structure's order.", "Spin–orbit coupling is left out, which can move the gradients at and beside In. In our tests it moved some heavy elements' by next to nothing, and Bi's in Bi₂Se₃ by over half."], "caution": "Some of these results are doubtful; see the notes after them.", "values": {"sites": {"Nb": {"Vzz_1e21_V_per_m2": -3.02, "asymmetry": 0.0, "isotope": "93Nb", "quadrupole_coupling_size_MHz": 23.4, "highest_NQR_line_MHz": 3.9}, "Pd1": {"Vzz_1e21_V_per_m2": -1.52, "asymmetry": 0.0, "isotope": "105Pd", "quadrupole_coupling_size_MHz": 24.3, "highest_NQR_line_MHz": 7.29}, "Pd2": {"Vzz_1e21_V_per_m2": -3.62, "asymmetry": 0.0, "isotope": "105Pd", "quadrupole_coupling_size_MHz": 57.7, "highest_NQR_line_MHz": 17.3}, "Pd3": {"Vzz_1e21_V_per_m2": 1.21, "asymmetry": 0.93, "isotope": "105Pd", "quadrupole_coupling_size_MHz": 19.2, "highest_NQR_line_MHz": 5.14}, "Pd4": {"Vzz_1e21_V_per_m2": 7.44, "asymmetry": 0.71, "isotope": "105Pd", "quadrupole_coupling_size_MHz": 119, "highest_NQR_line_MHz": 33.0}, "Pd5": {"Vzz_1e21_V_per_m2": 5.56, "asymmetry": 0.61, "isotope": "105Pd", "quadrupole_coupling_size_MHz": 88.7, "highest_NQR_line_MHz": 25.1}, "In": {"Vzz_1e21_V_per_m2": -0.9, "asymmetry": 0.0, "Vzz_axis": "along c", "isotope": "115In", "quadrupole_coupling_size_MHz": 16.8, "highest_NQR_line_MHz": 2.8}}}, "structure": {"cell": {"a": 5.617, "c": 7.752}, "sites": [["Nb", "1a", 0, 0, 0], ["Pd", "1b", 0, 0, 0.5], ["Pd", "1d", 0.5, 0.5, 0.5], ["Pd", "2e", 0, 0.5, 0.5], ["Pd", "2f", 0, 0.5, 0], ["Pd", "8r", 0.2458, 0.2458, 0.2469], ["In", "1c", 0.5, 0.5, 0]], "relaxed_in": "r²SCAN", "starting_structure": "a calculated one from the Alexandria database"}, "ground_state": {"method": "r²SCAN", "program": "our DFT code", "energy_above_hull_meV_per_atom": 41, "magnetic_order": "none"}, "notes_on_the_results": {"notes": ["At In, a coarser mesh of k-points changes the gradient by 7%.", "By Löwdin's projections, In's p orbital along the axis of Vzz holds 0.72 electrons, and the two across it 0.71 each on average. These counts move charge from anions to cations, so they compare only between sites with like neighbours, and to about 0.03 electron. In our tests an imbalance of under 0.2 electron followed the gradient poorly.", "The gradient at Pd1, Pd2, Pd3, Pd4 and Pd5 is what is left of large parts that cancel. In our repeats of gradients over 0.3 × 10²¹ V/m² that passed our other checks, our DFT code's and VASP's sizes differed by over a quarter at 3 of 36 sites of Pd and 12 of 55 of Pt.", "At Nb, Pd1, Pd2, Pd3, Pd4 and Pd5, a coarser mesh of k-points may change the gradient by up to a quarter, or by 0.04 × 10²¹ V/m² where it is small.", "Where the asymmetry is near 1, Vzz's sign and axis say little."]}, "run_times": {"this_property": ["Our DFT code, r²SCAN single point with electric field gradients (16 atoms, 768 k-points): 26 s on 16 vCPUs (Intel Xeon).", "Our DFT code, r²SCAN single point with electric field gradients (16 atoms, 392 k-points): 69 s on 4 vCPUs (Intel Xeon).", "Our DFT code, r²SCAN single point (16 atoms, 864 k-points): 45 s on 16 vCPUs (Intel Xeon).", "Together these used 24 vCPU-minutes."]}}